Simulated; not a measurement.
{"formula": "TiS", "space_group": "P-6m2", "property": "Raman spectrum", "method": {"name": "harmonic modes at Γ, from force constants by perturbation theory in r²SCAN", "program": "The DFT code, with our own scripts for the modes and their symmetries", "known_error": "In our tests on 8 metals, half of 23 measured Raman lines were met within 2.1%, but three were 13 to 15% off."}, "notes": ["The lines' areas aren't calculated.", "The k-points can move a metal's low modes far: in our tests a denser mesh raised one by half in one metal, and made a large imaginary one real in another."], "caution": "Some of these results are doubtful; see the notes after them.", "structure": {"cell": {"a": 3.266, "c": 3.212}, "sites": [["Ti", "1a", 0, 0, 0], ["S", "1d", "1/3", "2/3", 0.5]], "relaxed_in": "r²SCAN", "starting_structure": "a calculated one from the Materials Project"}, "values": {"lines_allowed_by_symmetry": 1, "strongest_line_cm-1": 377, "strongest_line_percent_of_area": null, "strongest_line_efficiency_1e-9_per_cm_per_sr": null, "total_efficiency_1e-9_per_cm_per_sr": null, "lines": [{"frequency_cm-1": 377, "symmetry": "E′", "kinetic_energy_and_motion": "S 60%, Ti 40%"}], "optical_modes_by_where_symmetry_allows_them": {"infrared": "A2″", "Raman and infrared": "E′"}}, "ground_state": {"method": "r²SCAN", "program": "dft", "energy_above_hull_meV_per_atom": 0, "magnetic_order": "none"}, "notes_on_the_results": {"notes": ["In r²SCAN the crystal has no gap, so any laser would be in resonance.", "A separate calculation of its harmonic spectrum, by frozen waves, found no imaginary mode at its own wavevectors."]}, "run_times": {"this_property": ["r²SCAN DFPT Γ-point phonons with their ground state (2 atoms, 20×20×20 k-mesh): 50 s on 16 vCPUs (Intel Xeon)."]}}